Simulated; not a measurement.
{"reaction": "YI3 + H2O → YI2(OH) + HI", "what": "Exchange of I in yttrium triiodide with H2O, in the gas", "ligands": {"OH": "hydroxo"}, "about": "Each species is calculated as one uncharged molecule in vacuum, in its lowest form found, whatever its form in a real solid, liquid or vapour. Molecules are chosen to fill series, and some have never been made.", "series": ["Exchange of I in MI3 with H2O, in the gas", "Exchange of X in YX3 with H2O, in the gas"], "method": {"program": "The DFT code, in Gaussian basis sets, with all electrons and scalar relativity (X2C).", "structures": "Shapes, conformers and spins were searched with the learned potential OrbMol-v2. The lowest few of each spin were then relaxed in PBE0-D3(BJ), which also gave the harmonic vibrations. That used x2c-TZVPPall on C and H, and the energies' basis on other atoms.", "energies": "Single points on those structures, each with a search for lower electronic states, in x2c-TZVPPall (quadruple zeta from K on) with added diffuse functions, and with no counterpoise correction. Open shells are unrestricted, and so is a singlet where that lowers it. Each species has the spin that is lowest in ωB97M-V, which is the main method. ωB97M(2) is a double hybrid.", "CCSD(T)": "On restricted Hartree–Fock orbitals, in x2c-TZVPPall, plus MP2's change on going to x2c-QZVPPall with added diffuse functions. Hf to Hg instead have cc-pwCVTZ-PP and cc-pwCVQZ-PP, with core potentials. The valence is correlated, with any shells just under it, and the rest is frozen. It isn't extrapolated to a complete basis.", "thermal_terms": "An ideal gas at 1 bar, of rigid rotors with PBE0-D3(BJ)'s unscaled harmonic vibrations. The entropy of modes under about 100 cm⁻¹ is damped by Grimme's formula. Only one conformer counts, so entropies and free energies of floppy molecules are rough. All the methods share these terms, and the spin–orbit shift.", "charges_and_bond_orders": "Intrinsic charges and spin populations come from the DFT code's own form of intrinsic atomic orbitals, and bond orders are Wiberg–Mayer indices in similar orbitals.", "spin_orbit_coupling": "Its shift is that of self-consistent two-component PBE0, in a triple-zeta basis with spin–orbit core potentials on heavy atoms. A light degenerate radical has its first-order lowering instead, and a free F, Cl or Br atom has its hydride's shift plus that lowering (an atom's from the DFT code's built-in PBE atom)."}, "check_against_measurements": "This reaction counts as unchecked, as the check had too few cases like it. On 30 measured exchange enthalpies (nearly all the mean, per ligand, of replacing all of a centre's halides, methyls or hydrides with HF or water), ωB97M-V is off by a mean of 5 kJ/mol (11%), and passes the marks that were set beforehand.", "check_of_the_search": "Of 139 random reactions that were searched again, with 2.5 times the effort and other random starts, 0 of 263 species and 2 of 32 saddles came out over 4 kJ/mol lower. The largest fall in a barrier was 41 kJ/mol (13%). The reaction enthalpies moved by a mean of 0.1 kJ/mol (0.04%). That leaves out 1 whose repeat hadn't ended.", "products_less_reactants": {"enthalpy_at_298_K_kJ_per_mol": {"ωB97M-V": 18.8, "PBE0-D3(BJ)": 30.4, "r²SCAN-D4": 24.4, "ωB97M(2)": 26.0, "CCSD(T)": 27.6}, "agreement": "The 5 values agree on its sign. They span 12 kJ/mol, or 62% of ωB97M-V's.", "its_parts_kJ_per_mol": {"ωB97M-V electronic energy": 30.9, "spin–orbit shift": 0.1, "PBE0-D3(BJ) zero-point energy": -11.4, "heating to 298 K": -0.9}, "PBE0-D3(BJ)_entropy_at_298_K_J_per_mol_K": 13, "ωB97M-V_Gibbs_energy_at_1_bar_kJ_per_mol": {"298 K": 15, "500 K": 12, "700 K": 7}, "D3(BJ)_dispersion's_part_of_PBE0's_value_kJ_per_mol": 3.8}, "barrier": {"path": "One step, in the reactant's spin, in which one molecule of the co-reactant binds to the centre, and passes a hydrogen to the leaving ligand's donor atom. No other mechanism was searched, and one may be faster. Any complex of the two reactants isn't calculated here. Where a Lewis acid meets a base such as NH3 or H2O, the barrier from their complex can be higher by 100 kJ/mol or more.", "search": "It's the lowest found in 16 tries with the learned potential OrbMol-v2, refined in PBE0-D3(BJ). It was followed downhill to both sides in PBE0-D3(BJ) too. ", "check_against_measurements": "This kind of step is unchecked, as the check had no such case. A check on 9 measured activation energies (of β-hydride elimination from alkyls of B, Al and Ga, and of the decay of SiH4, Si2H6 and GeH4) missed its marks, as only 5 gave a saddle in PBE0. With ωB97M-V added for such saddles, 9 of the same cases give one, and ωB97M-V is off by a mean of 10 kJ/mol (6.3%), and most on Si2H6, whose saddle lies under its products. Its changes between like molecules are 83% off, and too few are clear for a verdict.", "notes": ["The saddle lies below the separate reactants, which first bind to each other.", "In enthalpy the saddle lies below the separate products, so parting those takes more than this barrier."], "from_the_separate_reactants_to_the_saddle_without_tunnelling": {"enthalpy_at_298_K_kJ_per_mol": {"ωB97M-V": -25.5, "PBE0-D3(BJ)": -17.5, "r²SCAN-D4": -24.3, "ωB97M(2)": -20.8, "CCSD(T)": -21.8}, "agreement": "The 5 values agree on its sign. They span 8 kJ/mol, or 31% of ωB97M-V's.", "its_parts_kJ_per_mol": {"ωB97M-V electronic energy": -13.9, "spin–orbit shift": 0.4, "PBE0-D3(BJ) zero-point energy": -9.5, "heating to 298 K": -2.4}, "PBE0-D3(BJ)_entropy_at_298_K_J_per_mol_K": -125, "ωB97M-V_Gibbs_energy_at_1_bar_kJ_per_mol": {"298 K": 12, "500 K": 37, "700 K": 62}, "D3(BJ)_dispersion's_part_of_PBE0's_value_kJ_per_mol": -7.2}, "saddle_in_PBE0-D3(BJ)": {"imaginary_wavenumber_cm⁻¹": 148, "breaking": [{"bond": "O–H", "length_Å": 2.172, "order": 0.04}, {"bond": "Y–I", "length_Å": 3.179, "order": 0.38}], "forming": [{"bond": "I–H", "length_Å": 1.637, "order": 0.91}, {"bond": "Y–O", "length_Å": 1.998, "order": 0.96}], "moving_hydrogen's_intrinsic_charge_e": 0.12, "centre's_intrinsic_charge_e": 1.07, "atoms_Å": "Y 0.000 0.000 0.000; I 0.917 -1.761 -2.483; I -0.575 2.592 -1.004; I -1.986 -1.492 1.374; O 1.893 -0.339 0.541; H 2.022 -1.463 -1.314; H 2.726 -0.359 1.004"}}, "rates": {"method": "Transition-state theory for this one path, with no tunnelling or recrossing, for a free precursor molecule in 100 Pa of the co-reactant. It's capped where the step or its reverse would outrun the collisions of hard spheres 5 Å across. Where the two bind by over about 90 kJ/mol, most of the precursor can be held as their complex, and reacts more slowly than this. It's the forward rate alone, in the high-pressure limit, so a small molecule at a reactor's pressure can be far slower, and a surface far faster. The rates aren't checked against measurements, and an error of 10 kJ/mol changes one 8-fold at 300 °C. The methods share their entropies, whose error can be tenfold too, and isn't in the spread.", "200 °C": {"log10_of_the_rate_per_s": {"ωB97M-V": 5.3, "PBE0-D3(BJ)": 4.0, "r²SCAN-D4": 4.6, "ωB97M(2)": 4.5, "CCSD(T)": 4.3}, "spread_across_methods_in_powers_of_ten": 1.3, "in_ωB97M-V": {"set_by": "the products' parting", "ΔH_kJ_per_mol": 20, "log10_of_the_prefactor_of_exp(−ΔH/RT)_per_s": 7.5}}, "300 °C": {"log10_of_the_rate_per_s": {"ωB97M-V": 5.6, "PBE0-D3(BJ)": 4.6, "r²SCAN-D4": 5.1, "ωB97M(2)": 5.0, "CCSD(T)": 4.8}, "spread_across_methods_in_powers_of_ten": 1.1, "in_ωB97M-V": {"set_by": "the products' parting", "ΔH_kJ_per_mol": 21, "log10_of_the_prefactor_of_exp(−ΔH/RT)_per_s": 7.5}}, "400 °C": {"log10_of_the_rate_per_s": {"ωB97M-V": 5.6, "PBE0-D3(BJ)": 4.9, "r²SCAN-D4": 5.5, "ωB97M(2)": 5.2, "CCSD(T)": 5.2}, "spread_across_methods_in_powers_of_ten": 0.6, "in_ωB97M-V": {"set_by": "the saddle", "ΔH_kJ_per_mol": -21, "log10_of_the_prefactor_of_exp(−ΔH/RT)_per_s": 3.9}}}, "species": [{"species": "YI3", "name": "yttrium triiodide", "formula": "I3Y", "spin": "singlet", "starts_relaxed": {"by the learned potential": 16, "by DFT, until clearly higher": 3}, "in_PBE0-D3(BJ)": {"bonds_to_the_centre": [{"ligand": "I", "count": 3, "distances_Å": {"Y–I": 2.796}, "bond_order": 1.05, "relaxed_force_constant_N_per_m": 139, "ligand's_intrinsic_charge_e": -0.34}], "angles_degrees": {"I–Y–I": [120]}, "centre's_charge_e": {"intrinsic": 1.03, "Bader": 1.97}, "dipole_moment_D": 0.01, "highest_filled_level_eV": -7.73, "orbital_gap_eV": 4.8, "zero_point_energy_kJ_per_mol": 4.4, "entropy_at_298_K_J_per_mol_K": 389, "strongest_harmonic_infrared_bands_[cm⁻¹,km/mol]": [[245, 138]], "atoms_Å": "Y 0.000 0.000 0.000; I 1.331 -1.641 -1.832; I 0.050 2.777 -0.323; I -1.380 -1.137 2.150"}}, {"species": "H2O", "name": "water", "formula": "H2O", "smiles": "O", "spin": "singlet"}, {"species": "YI2(OH)", "name": "hydroxodiiodoyttrium", "formula": "HI2OY", "spin": "singlet", "starts_relaxed": {"by the learned potential": 24, "by DFT, until clearly higher": 3}, "in_PBE0-D3(BJ)": {"bonds_to_the_centre": [{"ligand": "I", "count": 2, "distances_Å": {"Y–I": 2.837}, "bond_order": 0.95, "relaxed_force_constant_N_per_m": 126, "ligand's_intrinsic_charge_e": -0.42}, {"ligand": "OH", "count": 1, "distances_Å": {"Y–O": 1.961}, "bond_order": 1.08, "relaxed_force_constant_N_per_m": 364, "ligand's_intrinsic_charge_e": -0.38}], "angles_degrees": {"I–Y–I": [124], "I–Y–O": [118]}, "centre's_charge_e": {"intrinsic": 1.23, "Bader": 2.1}, "dipole_moment_D": 3.24, "highest_filled_level_eV": -7.47, "orbital_gap_eV": 5.01, "zero_point_energy_kJ_per_mol": 35.7, "entropy_at_298_K_J_per_mol_K": 384, "strongest_harmonic_infrared_bands_[cm⁻¹,km/mol]": [[242, 58], [291, 181], [424, 138], [670, 194], [3991, 234]], "atoms_Å": "Y 0.000 0.000 0.000; I -0.699 1.158 -2.494; I 2.578 -1.031 0.582; O -1.370 -0.083 1.400; H -2.034 -0.122 2.082"}}, {"species": "HI", "name": "hydrogen iodide", "formula": "HI", "smiles": "I", "spin": "singlet"}], "run_times": ["search over shapes, conformers and spins, with the learned potential OrbMol-v2, 4 runs (2 to 5 atoms): 10 to 20 s each on 4 vCPUs (AMD EPYC).", "PBE0-D3(BJ) relaxations and vibrations, in the DFT code, 4 runs (2 to 5 atoms): 7 to 989 s each on 4 vCPUs (AMD EPYC).", "single points in four functionals, with PBE0's charges and bond orders, in the DFT code, 4 runs (2 to 5 atoms): 8 to 176 s each on 4 vCPUs (AMD EPYC).", "PBE0 single points without and with spin–orbit coupling, in the DFT code, 5 runs (2 to 7 atoms): 3 to 19 s each on 4 vCPUs (AMD EPYC).", "CCSD(T) in a triple-zeta basis, and MP2 in a quadruple-zeta one, in the DFT code, 3 runs (4 to 7 atoms): 36 to 141 s each on 16 vCPUs (AMD EPYC).", "CCSD(T) in a triple-zeta basis, and MP2 in a quadruple-zeta one, in the DFT code, 2 runs (2 to 3 atoms): 3 s each on 4 vCPUs (AMD EPYC).", "search for the saddle point, with the learned potential OrbMol-v2 (7 atoms): 110 s on 4 vCPUs (AMD EPYC).", "PBE0-D3(BJ) saddle search and vibrations, in the DFT code (7 atoms): 878 s on 8 vCPUs (AMD EPYC).", "single points in four functionals, with PBE0's charges and bond orders, in the DFT code (7 atoms): 158 s on 8 vCPUs (AMD EPYC)."]}